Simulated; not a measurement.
{"title": "Selective deposition: a molecule's loss from a full layer of Hthd [2,2,6,6-tetramethyl-3,5-heptanedione (enol)] on bare W(110), by H₂O [water]", "notation": "A star marks what is bound to the surface. Where an atom or a bond is called the face's, it may be the layer's.", "scope": "Only a few sorts of loss were searched, and “the by-product” is whatever leaves the layer. The co-reactant has to react within the layer. Any that splits elsewhere on the metal and diffuses in is left out. No other isomer of what leaves was searched.", "series": [{"series": "Selective deposition: a molecule's loss from a layer of Hthd [2,2,6,6-tetramethyl-3,5-heptanedione (enol)] on each surface, by H₂O [water]", "what_changes": "the surface"}, {"series": "Selective deposition: a molecule's loss from a layer of each inhibitor on bare W(110), by H₂O [water]", "what_changes": "the inhibitor"}, {"series": "Selective deposition: a molecule's loss from a layer of Hthd [2,2,6,6-tetramethyl-3,5-heptanedione (enol)] on bare W(110), by each co-reactant", "what_changes": "the co-reactant"}], "method": {"slab": "The slab was cut from the bulk crystal, with 4 atomic layers. The lowest 2 are held at the bulk's places. Its pattern was then repeated in a wider cell. It carries a layer of C₁₁H₁₉O₂ from Hthd, held by C–W and O–W bonds (Hthd → C₁₁H₁₉O₂* + ½ H₂), with 2 in the cell, or 1.3 per nm². Learned potentials proposed that packing, and it's full by our own criterion. For each sort of loss up to three molecules were tried, from the half that the potential finds better held (or the nearest pairs, for a disulfide), and the easiest is given. A weaker one may go sooner, and the last ones later. For this record DFT relaxed all but the 42 held atoms of the slab's 148 (W₈₄C₂₂H₃₈O₄), in a periodic cell of 12.94 by 12.94 Å at 118° (1.48 nm²) that is 27.5 Å high.", "dft": "Plane-wave PAW DFT, with a cutoff of 540 eV (around which the plane waves fade out), a 2×2 mesh of k-points shifted from Γ by 0.5 and 0.5 of a step, Gaussian smearing of 0.2 eV and a dipole correction. Each gas is one molecule in a box, at the same cutoff. Structures were converged on r²SCAN+rVV10's own forces, to 0.03 eV/Å unless a doubt says otherwise, by our optimiser, in which a learned potential only chooses the next point. Each energy is then a single point with a search for lower electronic states, magnetic ones included. The values in optB88-vdW, rev-vdW-DF2 and RPBE are such single points on r²SCAN+rVV10's structures, and not those methods' own minima or saddles. RPBE has no dispersion term, so can put a state that dispersion binds, as it does a large adsorbed molecule, far too high.", "search_for_poses": "The bound state is the lowest unreacted one that the searches for reactions met, so only places near the reacting sites were tried.", "search_for_reactions": "The sorts of reaction were chosen by rule, from the molecule's groups and the face's sites. Each was searched with the potential PET-MAD (PET-MAD-S 1.6, learned from r²SCAN without spin), with D3(BJ) added, from many docked starts at a few sites of each kind, by climbing from half-made bonds and by driving them. DFT followed the likeliest paths of the likeliest sorts, going by their tops and by how firmly their products are held. A product is its own path's, and a lower one may lie at another site. A saddle has a negative curvature in DFT, and was followed down on both sides. No barrier was searched for between the gas, the bound state and a path's own start. A lower path, or another reaction altogether, may exist.", "warnings": "The optimiser's points go through the program's interface for dynamics, which can warn of a trajectory's energy whenever the search jumps to an unrelated structure. A real change of electronic state at a given structure shows against its single point, and is then listed as a doubt.", "states": "All of these are r²SCAN+rVV10's, unless a key names another method. An atom's number is its place in the cell, and a bonded neighbour is any atom within about 1.3 times the sum of the covalent radii, which at a saddle can be a mere contact. Energies count from the surface before the step, with any arriving gas far away. An imaginary wavenumber is from DFT's curvature along a direction that the optimiser's model gave, so its size is a lower limit. Where a molecule has no bound empty level, its LUMO is a state of its box. A d band's centre is taken from 10 eV below the Fermi level to 5 eV above. The dipole is the whole cell's, and is positive where its positive end is on top. Lists of vibrations hold the other atoms still, and so can give a smaller imaginary one. Positions are those of the molecule and the atoms that hold it, with the vacuum along +z."}, "known_errors": ["This method's transition states missed our check against measurements: r²SCAN+rVV10 put 18 of 19, mostly of small molecules on silicon and metals, lower against the gas than experiments do, and was off by 0.38 eV on average (76% of their mean size, or 3.7 decades in a rate at 250 °C), and rev-vdW-DF2 by 0.30 eV (59%). A second check judged r²SCAN+rVV10's mean errors by pass marks that we fixed beforehand. Its measurements are mostly of small molecules, and its desorptions mostly of weakly bound ones, near 200 K. The 55 free-energy barriers to desorption from metals were 22% off, mostly too high, which passes, but is no better than guessing one value for all (rev-vdW-DF2 was 30% off, mostly too low, and misses). Without Au and Ag r²SCAN+rVV10's error is 32%, which would miss. The 31 on bare oxides and graphite were 18% off, which passes (rev-vdW-DF2 was 29% off, and misses). The 20 prefactors of desorption were 1.5 decades off, mostly too high, which only just passes, but is no better than guessing one value for all. The 16 free-energy barriers to a first reaction on metals were 26% off, mostly too low, which misses (rev-vdW-DF2 was 26% off, mostly too low, and misses). The 14 free-energy barriers to a layer's decomposition on metals were 51% off, mostly too high, which misses, and is no better than guessing one value for all (rev-vdW-DF2 was 50% off, and misses). The worst was four times too high, in a perfect layer that left its fragments no free site, and 3 more layers gave no value. The 10 chances that a precursor reacts at a collision were 4.2 decades off, too high in 8, which misses, and is no better than guessing one value for all (rev-vdW-DF2 was 4.0 decades off, too high in 8, and misses). About half of those references are our estimates from the dose that saturates a face, whereas the calculation is for its best site. The 12 chances that H₂ or CH₄ reacts at a collision with a metal were 1.6 decades off, too high in 12, which passes (rev-vdW-DF2 was 1.0 decades off, too high in 10, and passes). The 43 full layers' densities were 27% off, which misses. On metals the outcome was right for 42 of 43 molecules that react on heating, and 18 of 27 that leave whole, which misses. Another 5 of its slowest cases hadn't ended. No rate was checked for a precursor of Mo, Ru or Hf, on a native oxide, or for any precursor on a layer.", "Outside the rates, energies are electronic ones, extrapolated to no smearing, with no zero-point, thermal or entropy terms and no spin–orbit coupling. They hold for this slab and coverage, and the slab's size wasn't varied for this case.", "The layer is one small, perfect patch, and its neighbours' rearranging adds noise to every energy. A molecule beside a gap, a step or an earlier loss may go much sooner. One that has made further bonds to the face or to its neighbours, which this layer leaves out, may go much later.", "These are calculated steps on ideal slabs, and no forecast of whether or where a film grows, even where the methods agree. A rule that we built on such steps called 22 of 50 published cases of selective deposition rightly (44%), where always saying “no selectivity” gets 25."], "binding": {"value": {"quantity": "adsorption energy, which is negative where it binds. With its sign turned it's the barrier to desorption, if none lies in the way of adsorption", "eV": {"r²SCAN+rVV10": -0.67, "optB88-vdW": -0.57, "rev-vdW-DF2": -0.55, "RPBE": 0.0}, "agreement": "The slab's 3 methods with dispersion agree on the sign, and span 0.12 eV, or 18% of r²SCAN+rVV10's value."}, "held_by": "1 bond between its O and the face's W", "shortest_distances_Å": {"its O to the face's W": 2.36}, "states": {"the surface alone": {"bonded_neighbours_Å": {"W82": "10 W at 2.65 to 3.17"}, "bader_charges_e": {"W82": -0.07}, "work_function_eV": 3.4, "d_band_centres_from_the_fermi_level_eV": {"W82": -0.2}, "dipole_e_Å": 1.35}, "the free molecule": {"bonded_neighbours_Å": {"O149": "H150 0.96, H151 0.96", "H151": "O149 0.96"}, "bader_charges_e": {"O149": -1.13, "H151": 0.57}, "homo_lumo_gap_eV": {"r²SCAN+rVV10": 7.22}}, "the bound molecule": {"bonded_neighbours_Å": {"W82": "O149 2.36, 10 W at 2.72 to 3.18", "O149": "H150 0.97, H151 0.97, W82 2.36", "H151": "O149 0.97"}, "bader_charges_e": {"W82": 0.17, "O149": -1.21, "H151": 0.59, "sum over the atoms from the gas": -0.03}, "work_function_eV": 3.26, "dipole_e_Å": 1.46}}, "vibrations": {"method": "r²SCAN+rVV10, harmonic, with imaginary wavenumbers written as negative", "moving_atoms": "H2O", "zero_point_energy_less_the_reactants_eV": 0.07, "wavenumbers_per_cm": [3702, 3563, 1577, 516, 503, 243, 173, 155, 136]}, "positions_Å": "W82 -0.40 5.45 12.71; O149 -0.57 5.48 15.07; H150 -0.20 6.34 15.31; H151 -1.53 5.62 15.03"}, "reactions": [{"sort": "the group's replacement by the co-reactant", "equation": "C₁₁H₁₉O₂* + H₂O → Hthd + OH*", "reacting_bonds": {"where_the_path's_search_began": "at a W atom bonded to one O and ten W, for the first molecule that was tried", "bonds_to_form": ["H150–O122"], "bonds_to_break": ["O149–H150"], "pairs_that_the_search_drew_together": ["O149–W81"], "bonds_free_to_break_or_stay": ["C121–W84", "O122–W80", "O122–W81", "O122–W84", "C123–W83", "C123–W84", "C124–W83", "O125–W79", "O125–W80", "O125–W83"]}, "outcome": "One saddle was found on the path. The product has a lower form, which a learned potential found and DFT relaxed, and the way to it wasn't calculated.", "doubts": ["Some of these results are doubtful; see the notes after them."], "values": [{"quantity": "barrier, from the bound molecule to the highest saddle", "eV": {"r²SCAN+rVV10": 0.61, "optB88-vdW": 0.59, "rev-vdW-DF2": 0.58, "RPBE": 0.72}, "agreement": "The slab's 3 methods with dispersion span 0.03 eV, or 5% of r²SCAN+rVV10's value."}, {"quantity": "energy of the highest saddle, from the reactants apart", "eV": {"r²SCAN+rVV10": -0.05, "optB88-vdW": 0.02, "rev-vdW-DF2": 0.02, "RPBE": 0.72}, "agreement": "The slab's 3 methods with dispersion lie on both sides of zero, and span 0.07 eV, about a value near zero. RPBE, without dispersion, has the opposite sign to r²SCAN+rVV10."}, {"quantity": "reaction energy with all the products on the surface, from the reactants apart", "eV": {"r²SCAN+rVV10": -0.15, "optB88-vdW": -0.1, "rev-vdW-DF2": -0.07, "RPBE": 0.62}, "agreement": "The slab's 3 methods with dispersion agree on the sign, and span 0.08 eV, or 53% of r²SCAN+rVV10's value. RPBE, without dispersion, has the opposite sign to r²SCAN+rVV10."}, {"quantity": "reaction energy with the by-product in the gas, from the reactants apart", "eV": {"r²SCAN+rVV10": 2.76, "optB88-vdW": 2.39, "rev-vdW-DF2": 2.33, "RPBE": -0.36}, "agreement": "The slab's 3 methods with dispersion agree on the sign, and span 0.43 eV, or 16% of r²SCAN+rVV10's value. RPBE, without dispersion, has the opposite sign to r²SCAN+rVV10."}, {"quantity": "the same, with the product in its settled form", "eV": {"r²SCAN+rVV10": 2.34, "optB88-vdW": 2.12, "rev-vdW-DF2": 2.01, "RPBE": -0.46}, "agreement": "The slab's 3 methods with dispersion agree on the sign, and span 0.33 eV, or 14% of r²SCAN+rVV10's value. RPBE, without dispersion, has the opposite sign to r²SCAN+rVV10."}, {"quantity": "desorption energy of the by-product, which includes the surface's relaxation afterwards, with no barrier searched for", "eV": {"r²SCAN+rVV10": 2.9, "optB88-vdW": 2.48, "rev-vdW-DF2": 2.4, "RPBE": -0.98}, "agreement": "The slab's 3 methods with dispersion agree on the sign, and span 0.50 eV, or 17% of r²SCAN+rVV10's value. RPBE, without dispersion, has the opposite sign to r²SCAN+rVV10."}], "states": [{"state": "the path's start", "is": "a minimum", "energy_eV": -0.22, "lengths_Å": {"H150–O122": 2.69, "O149–H150": 0.97, "O149–W81": 2.52, "C121–W84": 2.13, "O122–W80": 2.1, "O122–W81": 2.27, "O122–W84": 2.43, "C123–W83": 2.45, "C123–W84": 2.41, "C124–W83": 2.19, "O125–W79": 2.09, "O125–W80": 2.14, "O125–W83": 2.64}}, {"state": "the saddle", "is": "a saddle", "energy_eV": -0.05, "lengths_Å": {"H150–O122": 1.27, "O149–H150": 1.12, "O149–W81": 2.19, "C121–W84": 2.2, "O122–W80": 2.19, "O122–W81": 2.96, "O122–W84": 2.83, "C123–W83": 2.41, "C123–W84": 2.43, "C124–W83": 2.14, "O125–W79": 2.05, "O125–W80": 2.16, "O125–W83": 2.43}, "angles_deg": {"O149–H150–O122": 161, "W80–O122–H150": 111, "W81–O122–H150": 56, "W84–O122–H150": 116}, "imaginary_wavenumber_per_cm": 272, "bonded_neighbours_Å": {"W79": "O125 2.05, 10 W at 2.63 to 3.15", "W80": "O125 2.16, O122 2.19, 10 W at 2.64 to 3.22", "W81": "O149 2.19, 10 W at 2.67 to 3.35", "W83": "C124 2.14, C123 2.41, O125 2.43, 10 W at 2.72 to 3.22", "W84": "C121 2.20, C123 2.43, 10 W at 2.64 to 3.35", "C121": "O122 1.42, C123 1.48, C118 1.55, W84 2.20", "O122": "C121 1.42, W80 2.19", "C123": "H139 1.08, C121 1.48, C124 1.48, W83 2.41, W84 2.43", "C124": "O125 1.45, C123 1.48, C126 1.53, W83 2.14", "O125": "C124 1.45, W79 2.05, W80 2.16, W83 2.43", "O149": "H151 0.96, H150 1.12, W81 2.19", "H150": "O149 1.12"}, "bader_charges_e": {"W79": 0.31, "W80": 0.54, "W81": 0.28, "W83": 0.35, "W84": 0.3, "C121": 0.26, "O122": -1.17, "C123": -0.3, "C124": 0.17, "O125": -1.15, "O149": -1.24, "H150": 0.64}, "work_function_eV": 3.37, "dipole_e_Å": 1.38}, {"state": "the path's end", "is": "a minimum", "energy_eV": -0.15, "lengths_Å": {"H150–O122": 1.02, "O149–H150": 1.46, "O149–W81": 2.05, "C121–W84": 2.21, "O122–W80": 2.29, "O122–W81": 3.1, "O122–W84": 2.95, "C123–W83": 2.41, "C123–W84": 2.44, "C124–W83": 2.14, "O125–W79": 2.05, "O125–W80": 2.17, "O125–W83": 2.42}, "bonded_neighbours_Å": {"W79": "O125 2.05, 10 W at 2.63 to 3.15", "W80": "O125 2.17, O122 2.29, 10 W at 2.65 to 3.22", "W81": "O149 2.05, 10 W at 2.65 to 3.34", "W83": "C124 2.14, C123 2.41, O125 2.42, 10 W at 2.72 to 3.21", "W84": "C121 2.21, C123 2.44, 10 W at 2.65 to 3.34", "C121": "O122 1.45, C123 1.47, C118 1.55, W84 2.21", "O122": "H150 1.02, C121 1.45, W80 2.29", "C123": "H139 1.08, C121 1.47, C124 1.48, W83 2.41, W84 2.44", "C124": "O125 1.45, C123 1.48, C126 1.53, W83 2.14", "O125": "C124 1.45, W79 2.05, W80 2.17, W83 2.42", "O149": "H151 0.96, W81 2.05", "H150": "O122 1.02"}, "bader_charges_e": {"W79": 0.31, "W80": 0.48, "W81": 0.37, "W83": 0.36, "W84": 0.31, "C121": 0.19, "O122": -1.17, "C123": -0.29, "C124": 0.17, "O125": -1.14, "O149": -1.23, "H150": 0.65}, "work_function_eV": 3.38, "dipole_e_Å": 1.37}, {"state": "the surface after the step", "is": "a minimum", "lengths_Å": {"O149–W81": 1.92}, "bonded_neighbours_Å": {"W79": "10 W at 2.65 to 3.13", "W80": "10 W at 2.61 to 3.21", "W81": "O149 1.92, 10 W at 2.69 to 3.29", "W83": "10 W at 2.68 to 3.13", "W84": "10 W at 2.65 to 3.20", "O149": "H151 0.96, W81 1.92"}, "bader_charges_e": {"W79": -0.03, "W80": -0.01, "W81": 0.52, "W83": -0.07, "W84": -0.08, "O149": -1.15}, "work_function_eV": 3.91, "dipole_e_Å": 0.93}, {"state": "the leaving gas", "is": "a molecule of C₁₁H₂₀O₂", "lengths_Å": {"H150–O122": 1.03}, "bonded_neighbours_Å": {"C121": "O122 1.32, C123 1.37, C118 1.51", "O122": "H150 1.03, C121 1.32", "C123": "H139 1.08, C121 1.37, C124 1.43", "C124": "O125 1.25, C123 1.43, C126 1.53", "O125": "C124 1.25", "H150": "O122 1.03"}, "bader_charges_e": {"C121": 0.64, "O122": -1.2, "C123": -0.06, "C124": 0.89, "O125": -1.2, "H150": 0.65}, "homo_lumo_gap_eV": {"r²SCAN+rVV10": 4.04}}, {"state": "the settled product", "bonded_neighbours_Å": {"W79": "10 W at 2.65 to 3.13", "W80": "10 W at 2.62 to 3.17", "W81": "O149 2.24, 10 W at 2.62 to 3.18", "W83": "10 W at 2.68 to 3.14", "W84": "O149 2.24, 10 W at 2.71 to 3.18", "O149": "H151 0.96, W64 2.12, W81 2.24, W84 2.24"}, "bader_charges_e": {"W79": -0.04, "W80": -0.01, "W81": 0.14, "W83": -0.06, "W84": 0.11, "O149": -1.29}, "work_function_eV": 3.72, "dipole_e_Å": 1.08}], "vibrations_at_its_top": {"method": "r²SCAN+rVV10, harmonic, with imaginary wavenumbers written as negative", "moving_atoms": "C11H21O3", "zero_point_energy_less_the_reactants_eV": 0.02, "wavenumbers_per_cm": [3768, 3164, 3146, 3115, 3108, 3099, 3094, 3091, 3089, 3089, 3061, 3057, 3049, 3020, 3019, 3016, 3013, 2951, 2870, 2701, 1687, 1512, 1503, 1497, 1492, 1486, 1482, 1480, 1473, 1462, 1460, 1456, 1441, 1437, 1401, 1394, 1373, 1370, 1350, 1345, 1320, 1248, 1244, 1236, 1229, 1214, 1200, 1159, 1091, 1054, 1040, 1033, 1027, 1009, 979, 955, 952, 945, 944, 935, 919, 918, 858, 827, 809, 793, 719, 688, 669, 610, 584, 559, 533, 530, 499, 473, 435, 431, 408, 396, 391, 374, 358, 339, 336, 315, 300, 296, 286, 283, 268, 241, 225, 218, 211, 198, 161, 141, 124, 109, 90, 81, 68, 58, -286]}, "positions_Å": {"the saddle": "W79 7.12 8.66 12.59; W80 6.98 11.46 12.81; W81 6.69 14.26 12.68; W83 9.73 9.79 12.74; W84 9.59 12.57 12.74; C117 8.64 13.16 17.26; C118 9.45 13.43 15.98; C119 10.93 13.24 16.30; C120 9.28 14.91 15.60; C121 8.99 12.48 14.86; O122 7.59 12.33 14.73; C123 9.66 11.17 14.72; C124 9.01 9.84 14.76; O125 7.72 9.90 14.10; C126 8.98 9.00 16.04; C127 10.26 9.26 16.84; C128 8.91 7.50 15.75; C129 7.75 9.40 16.86; H130 7.57 13.29 17.11; H131 8.96 13.85 18.05; H132 8.82 12.15 17.62; H133 11.54 13.31 15.39; H134 11.14 12.28 16.78; H135 11.27 14.03 16.98; H136 8.26 15.19 15.35; H137 10.01 15.16 14.78; H138 9.61 15.54 16.43; H139 10.65 11.14 15.16; H140 11.14 9.10 16.21; H141 10.29 10.28 17.23; H142 10.31 8.57 17.68; H143 8.92 6.93 16.68; H144 8.00 7.24 15.20; H145 9.79 7.17 15.16; H146 6.83 9.09 16.35; H147 7.70 10.48 17.00; H148 7.78 8.91 17.84; O149 6.45 14.39 14.84; H150 6.94 13.39 14.98; H151 5.51 14.39 15.07", "the surface after the step": "W79 7.16 8.73 12.61; W80 7.02 11.45 12.59; W81 6.75 14.19 12.91; W83 9.66 9.81 12.64; W84 9.50 12.56 12.62; O149 6.82 14.18 14.83; H151 6.13 14.68 15.29"}, "notes_on_the_results": {"doubts": ["The path's start lies 0.44 eV above the adsorbed complex. No path up to it was converged, so a higher saddle may lie there."]}}], "run_times": ["r²SCAN+rVV10 relaxation, with the learned potential PET-MAD choosing the steps, 7 runs (118 to 151 atoms): 172 to 593 s each on 16 vCPUs (AMD EPYC, Intel Xeon).", "r²SCAN+rVV10 single point, with a search for lower electronic states, 10 runs (118 to 151 atoms): 842 to 3,671 s each on 16 vCPUs (AMD EPYC, Intel Xeon).", "r²SCAN+rVV10 relaxation of a molecule in the DFT code, with the learned potential PET-MAD choosing the steps (3 atoms): 14 s on 8 vCPUs (AMD EPYC).", "r²SCAN+rVV10 single point of a molecule in the DFT code, with a search for lower electronic states (3 atoms): 15 s on 8 vCPUs (AMD EPYC).", "search for the step's paths with the learned potential PET-MAD and D3(BJ) (151 atoms): 5,556 s on 32 vCPUs (AMD EPYC).", "r²SCAN+rVV10 search for saddles and their ends in the DFT code, with the learned potential PET-MAD choosing the steps (151 atoms): 4,623 s on 16 vCPUs (AMD EPYC).", "r²SCAN+rVV10 relaxation of a molecule in the DFT code, with the learned potential PET-MAD choosing the steps (33 atoms): 31 s on 16 vCPUs (AMD EPYC).", "r²SCAN+rVV10 single point of a molecule in the DFT code, with a search for lower electronic states (33 atoms): 29 s on 16 vCPUs (AMD EPYC).", "anneals by molecular dynamics, and relaxations with a learned potential, and not DFT (118 atoms): 98 s on one shared H100.", "rev-vdW-DF2 single point, with a search for lower electronic states, 2 runs (118 to 148 atoms): 666 to 1,927 s each on 16 vCPUs (Intel Xeon).", "optB88-vdW single point, with a search for lower electronic states, 2 runs (118 to 148 atoms): 372 to 2,143 s each on 16 vCPUs (AMD EPYC, Intel Xeon).", "RPBE single point, with a search for lower electronic states, 2 runs (118 to 148 atoms): 493 to 602 s each on 16 vCPUs (AMD EPYC).", "rev-vdW-DF2 single point of a molecule in the DFT code, with a search for lower electronic states (3 atoms): 9 s on 8 vCPUs (AMD EPYC).", "optB88-vdW single point of a molecule in the DFT code, with a search for lower electronic states (3 atoms): 16 s on 8 vCPUs (AMD EPYC).", "RPBE single point of a molecule in the DFT code, with a search for lower electronic states (3 atoms): 6 s on 8 vCPUs (AMD EPYC).", "rev-vdW-DF2 single point of a molecule in the DFT code, with a search for lower electronic states (33 atoms): 52 s on 16 vCPUs (Intel Xeon).", "optB88-vdW single point of a molecule in the DFT code, with a search for lower electronic states (33 atoms): 54 s on 16 vCPUs (Intel Xeon).", "RPBE single point of a molecule in the DFT code, with a search for lower electronic states (33 atoms): 15 s on 16 vCPUs (AMD EPYC).", "rev-vdW-DF2 single points on 4 structures in the DFT code, with a search for lower electronic states (151 atoms): 1,852 s on 16 vCPUs (AMD EPYC).", "optB88-vdW single points on 4 structures in the DFT code, with a search for lower electronic states (151 atoms): 2,169 s on 16 vCPUs (AMD EPYC).", "RPBE single points on 4 structures in the DFT code, with a search for lower electronic states (151 atoms): 4,094 s on 16 vCPUs (Intel Xeon).", "r²SCAN+rVV10 force constants by finite differences in the DFT code, 15 runs (33 to 151 atoms): 931 to 11,990 s each on 16 vCPUs (AMD EPYC, Intel Xeon).", "r²SCAN+rVV10 force constants by finite differences in the DFT code (3 atoms): 57 s on 8 vCPUs (AMD EPYC)."]}